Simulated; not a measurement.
{"formula": "Cd2OBrF", "space_group": "C2/m", "property": "Bader charges", "method": {"name": "r²SCAN, with Bader's analysis of the density", "program": "our DFT code", "known_error": "In our tests on over 100 crystals, our DFT code's and VASP's mean charges of an element differed by 0.01 e in the median, and by about 0.3 e at most, in perchlorates, where our DFT code's match a calculation with all the electrons."}, "notes": ["Sites are numbered by element in the order of the structure's list, and are given only where an element's atoms differ by 0.05 e or more.", "A Bader charge is not an oxidation state: in a salt it's usually smaller, and in an alloy it also counts how the atoms share the space.", "Our own script averages the atoms' charges, and gives any maximum of the density on a bond between two like atoms of a non-metal or metalloid to those atoms.", "The remaining notes are on the crystal's structure and ground state.", "The gap of an oxide of Zn, Cd, In or tetravalent Sn in r²SCAN is often half the real one."], "structure": {"cell": {"a": 12.75, "b": 3.9, "c": 9.371, "beta": 127.82}, "sites": [["Cd", "4i", 0.0745, 0, 0.3177], ["Cd", "4i", 0.3292, 0, 0.9587], ["O", "4i", 0.1311, 0, 0.906], ["Br", "4i", 0.3319, 0, 0.4095], ["F", "4i", 0.4222, 0, 0.8169]], "relaxed_in": "r²SCAN", "starting_structure": "a calculated one from the Alexandria database"}, "values": {"mean_charges_e": {"Cd": 1.28, "O": -1.21, "Br": -0.57, "F": -0.79}, "charges_of_unlike_sites_e": {"Cd1": 1.25, "Cd2": 1.32}, "mean_basin_volumes_Å3": {"Cd": 16.4, "O": 15.1, "Br": 31.2, "F": 12.9}}, "ground_state": {"method": "r²SCAN", "program": "our DFT code", "energy_above_hull_meV_per_atom": 66, "magnetic_order": "none"}, "run_times": {"this_property": ["Our DFT code, r²SCAN single point with Bader charges (10 atoms, 225 k-points): 25 s on 4 vCPUs (Intel Xeon)."]}}